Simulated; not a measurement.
{"formula": "VZnAl2", "space_group": "P4/mmm", "property": "optical response and colour of a metal", "method": {"name": "r²SCAN", "program": "dft", "known_error": "In our tests on 21 metals, its reflectance near 633 nm missed the measured one by 4 percentage points in the median, but by 19 to 28 in copper, TiN and AuAl₂, and in an earlier test by 38 in VN."}, "notes": ["The spectrum is that of independent particles, without local fields or spin–orbit coupling. The free electrons' damping isn't calculated, but taken as 0.1 eV. The transitions between bands are smeared by 0.1 eV, and their lifetimes, which would smooth peaks and dips, are left out.", "A reflectance is a flat surface's at normal incidence, and the colour is that of its mirror reflection in daylight. They and ε are means over polarisations. The film is free-standing and has that mean ε, and the sunlight is AM1.5G. The sphere is far smaller than the wavelength, and a value for a range is a mean over photon energy.", "These are the figures of the magnetic order that is given, and can change much with that order. The plasma energy and colour can be far off if the moments are false. Its magnetic order, with its orbitals, has less symmetry than the structure, and so adds to any difference between polarisations. Domains, or warmth, would average that part out.", "The lowest plasmon is taken as the first energy at which ε₁ rises through zero with an ε₂ under 2, or under 5 if that zero is sharp. The strongest peak of energy loss can lie far higher. Over 8 eV ε₁ often grazes zero, so the plasmon can be many eV wide, and another zero could have counted. Its energy hasn't been tested against measurement."], "caution": "The crystal's structure or ground state is in some doubt; see the notes after the results.", "structure": {"cell": {"a": 3.937, "c": 3.724}, "sites": [["V", "1a", 0, 0, 0], ["Zn", "1c", 0.5, 0.5, 0], ["Al", "2e", 0, 0.5, 0.5]], "relaxed_in": "r²SCAN", "starting_structure": "a calculated one, made by putting other elements into a structure from the Materials Project or the Crystallography Open Database and relaxing it with the learned potential PET-OMat"}, "values": {"unscreened_plasma_energy_of_free_electrons_eV": 3.71, "polarisation_of_plasmon_and_onset": "across c", "lowest_plasmon_eV": 16.43, "interband_onset_eV": null, "reflectance_percent": {"450 nm": 47, "550 nm": 48, "633 nm": 53, "650 nm": 52}, "permittivity_at_633_nm": {"ε1": 3.2, "ε2": 21}, "interband_ε2": {"0.5 eV": 45, "0.75 eV": 25, "1 eV": 25, "1.25 eV": 31, "1.5 eV": 23, "2 eV": 20, "3 eV": 16, "5 eV": 16}, "colour_CIELAB": {"L*": 75, "a*": 3, "b*": 2, "C*": 4}, "sunlight_absorbed_by_an_opaque_piece_percent": 47, "daylight_through_a_10_nm_film_percent": 25, "width_of_hyperbolic_range_eV": null, "absorption_of_a_small_sphere_in_water_um2_per_um3": {"400 to 700 nm": 12, "700 to 1350 nm": 5.2}, "mean_interband_ε2_from_800_to_2500_nm": 28}, "ground_state": {"method": "r²SCAN", "program": "dft", "energy_above_hull_meV_per_atom": 45, "magnetic_order": "antiferromagnetic"}, "notes_on_the_results": {"notes": ["The free electrons' plasma energy is 3.71 eV (3.8 across c and 3.5 along c). The plasmon is given for light polarised across c, where the crystal conducts best. That polarisation's ε₁ first rises through zero at 0.88 eV, but with an ε₂ of 21 that is too damped to count as a plasmon. The lowest zero that is sharp, or has little loss, is the plasmon at 16.43 eV.", "Up to 8 eV, the mean ε₂ of the transitions between bands has a local peak of 31 at 1.2 eV. For light polarised across c, the ε₂ of the transitions between bands is already over 1 at 0.3 eV, the lowest energy that is looked at, so no onset is given. A clear window, in which it stays under 1 just above the plasmon, is looked for only where the plasmon lies under 5 eV.", "At 633 nm, by axis, ε is 5.1 + 19i across c and −0.76 + 26i along c. Depending on the polarisation, the reflectance runs from 44 to 58%, a contrast of 15 points by the unrounded values.", "The absorption of a small sphere of it in water has no strong, clear peak between 0.5 and 5 eV, but rises to 34 μm² per μm³ by 5 eV. The sphere's plasmon needs ε₁ near −3.5 and a small ε₂.", "From 1.94 eV to 2.32 eV, ε₁ is negative for one polarisation and positive for another, and that is the widest of several such stretches. But to count as hyperbolic it has to be larger in size than ε₂ in both, and no such range is 0.05 eV wide. Within that stretch it comes nearest at 2.12 eV, where ε is 5.2 + 17i across c and −2.9 + 20i along c.", "The order of its spins splits polarisations that the structure makes alike, so its contrast between polarisations and any hyperbolic range may owe something to that order, and aren't given as values.", "The remaining notes are on the crystal's structure and ground state.", "Only some starts reach its moments, and DFT often gives such a metal moments that the real one lacks, so this one's may not be real.", "In its magnetic order, a distortion strains the crystal by up to 1.3%, which is averaged out in the structure that is given."]}, "run_times": {"this_property": ["r²SCAN single point with independent-particle optics (8 atoms, 800 k-points, 200-point k-mesh for the optics, 78 bands, k·p interpolation between the k-points, spin-polarised): 29 s on 16 vCPUs (AMD EPYC)."]}}